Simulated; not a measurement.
{"material": "Tl on CdSe(10-10)", "family": "semiconductors under one contact", "design": {"semiconductor": "CdSe", "face": "(10-10)", "contact": "Tl"}, "name": "Tl on CdSe(10-10)", "semiconductor": "CdSe", "semiconductor_face": "(10-10)", "contact": "Tl", "contact_structure": "hcp", "contact_space_group": "P6_3/mmc", "spin": "none, so any magnetic order is left out", "terminating_element": null, "segregated_element": null, "method": "Periodic cells of alternating semiconductor and contact, each with two interfaces and its own orientation of the contact, which takes the strain. The learned potential PET-MAD chose each cell's endings and arrangement. Our DFT code then relaxed all but the semiconductor's middle in r²SCAN (PAW, 480 eV). A barrier joins r²SCAN's Fermi level to the bulk's HSE06 band edges through the electrostatic potential in that middle, with spin–orbit coupling in the valence edge. It and the interface energy are means of the cell's two interfaces. The interface energy is against the bulk semiconductor and the strained contact, whose strain energy is the learned potential's, at the chemical potentials given, which are in the middle of any range that is left free, and against the pure element for any added atoms. That with no reservoir has each cell at the potentials that favour it least, of those that the two crystals allow. A relaxation has settled once its forces are under 0.12 eV/Å and the next step promises under 0.03 eV, or once they are under 0.35 eV/Å and two steps have gained under 0.03 eV.", "check_against_measurements": {"summary": "The calculated electron barriers were compared with 84 published values, for cleanly laid metals and a few silicides on 16 semiconductors, and their difference between two semiconductors under one contact was 0.42 eV off (root mean square), or 0.38 eV without two partly finished cases. Diamond, SiC, GaN and ZnO were then set aside, as their barriers had been 0.6 to 1.2 eV off in separate checks of changing the contact, and on the other eleven it was 0.30 eV off, against 0.58 eV for predicting none, with barriers that were 0.16 eV too low on average, and nearly 0.4 eV on ZnS, ZnTe and CdTe. The difference between two contacts on one III–V crystal was worse than predicting none, and so was that between two nitrides or other such compounds on Si or Ge. On Ge, counting a later comparison, six of the seven contacts that were calculated under 0.35 eV measure 0.49 to 0.60. The ordered alloys, InAs, GaSb, AlSb, AlP, BP, BAs, BeTe, CdSe, the polar faces of CdS, compound contacts on any of these but Si and Ge, hole barriers, interface energies and the effect of changing the face are unchecked.", "properties": {"electron barrier": {"bar": "missed, with an error in a change of 0.42 eV, against a bar of 0.40 and 1.50 for predicting no change, once two partly finished cases are counted", "least_change_taken_as_resolved": "0.45 eV"}}, "failed": {"a barrier's change between two contacts on one III–V crystal": "an error in a change of 0.22 eV, against a bar of 0.40 and 0.17 for predicting no change", "a barrier's change between two nitrides or other such compounds on Si or Ge": "an error in a change of 0.36 eV, against a bar of 0.40 and 0.26 for predicting no change"}}, "notes": ["every interface is clean and at 0 K; the search lets the outer 3 to 4 Å of each crystal mix, which for a reactive metal can take up most or all of the contact, as that may be only 11 Å thick", "the search is short and can miss the lowest arrangement, and the barriers have no image lowering or band bending", "the k-mesh is shifted to leave out the zone's centre, so states at a band's very edge aren't sampled; a negative barrier means that the Fermi level lies in the band, and its size is rough", "VASP supplied the band edges' small steps from the k-mesh to the true extrema, and the spin–orbit shift"], "caution": "Some of these results are doubtful; see the notes after them.", "electron_barrier_eV": 0.12, "hole_barrier_eV": 1.29, "hse06_band_gap_eV": 1.41, "interface_energy_J_per_m2": 0.09, "interface_energy_with_no_reservoir_J_per_m2": 0.54, "values_are": "means over the cells", "cells_without_a_result": 0, "barrier_standard_error_eV": 0.1, "barrier_standard_error_is": "from the difference between a cell's two interfaces", "chemical_potentials_against_the_elements_eV": {"Cd": -0.76, "Se": -0.76, "Tl": 0.0}, "cells": [{"contact_face": "(10-11)", "contact_strains_percent": [4.9, -2.0], "area_angstrom2": 92.4, "formula": "Cd34Se41Tl40", "electron_barrier_eV": 0.1, "hole_barrier_eV": 1.32, "interface_energy_J_per_m2": 0.04, "rough_electron_barriers_at_the_semiconductors_upper_and_lower_faces_from_the_field_in_its_middle_eV": [0.17, 0.03], "depth_of_the_deepest_atom_whose_bonding_differs_from_the_bulks_angstrom": 3.7, "k_mesh": [4, 2, 1], "largest_force_eV_per_angstrom": 0.038, "relaxation_settled": true, "thickest_mixed_layer_angstrom": 3.2, "contact_atoms": 40, "contact_atoms_over_3.6_angstrom_from_the_semiconductors": 17, "structure_from_the_learned_potential": {"lattice_angstrom": [[4.346, 7.089, 0.0], [-8.692, 7.089, 0.0], [0.799, -1.504, 37.498]], "species": ["Tl", "Tl", "Tl", "Tl", "Tl", "Tl", "Tl", "Tl", "Se", "Se", "Tl", "Se", "Tl", "Tl", "Tl", "Se", "Se", "Se", "Cd", "Cd", "Cd", "Cd", "Se", "Cd", "Se", "Cd", "Se", "Cd", "Se", "Cd", "Se", "Cd", "Se", "Cd", "Se", "Cd", "Se", "Cd", "Se", "Cd", "Se", "Cd", "Se", "Cd", "Se", "Cd", "Se", "Cd", "Se", "Cd", "Se", "Cd", "Se", "Cd", "Se", "Cd", "Se", "Cd", "Se", "Cd", "Se", "Cd", "Se", "Cd", "Se", "Cd", "Se", "Cd", "Se", "Se", "Cd", "Se", "Se", "Cd", "Cd", "Cd", "Cd", "Cd", "Se", "Se", "Se", "Se", "Cd", "Se", "Se", "Tl", "Tl", "Tl", "Tl", "Tl", "Tl", "Se", "Tl", "Se", "Tl", "Tl", "Tl", "Tl", "Tl", "Tl", "Tl", "Tl", "Tl", "Tl", "Tl", "Tl", "Tl", "Tl", "Tl", "Tl", "Tl", "Tl", "Tl", "Tl", "Tl"], "cartesian_positions_angstrom": [[-0.637, 7.501, -14.223], [-7.145, 6.962, -13.854], [0.634, 3.301, -13.924], [-1.437, 10.893, -14.435], [2.574, 6.252, -13.522], [1.714, 9.554, -13.032], [-4.386, 9.311, -11.662], [-4.213, 5.525, -11.686], [-2.206, 7.516, -10.812], [-6.391, 7.372, -10.756], [-0.094, 5.467, -11.15], [2.109, 7.459, -10.657], [-4.305, 12.372, -10.544], [0.107, 2.291, -10.174], [-0.133, 9.611, -10.125], [2.17, 4.237, -8.263], [-2.162, 4.261, -8.3], [-2.193, 11.337, -8.232], [-2.216, 6.902, -8.152], [-6.438, 6.882, -8.054], [2.132, 6.862, -7.975], [0.028, 10.68, -6.868], [-0.047, 7.946, -6.941], [-4.361, 10.612, -6.88], [-4.321, 7.921, -6.907], [-0.019, 3.565, -6.872], [0.018, 0.835, -6.958], [0.0, 7.088, -4.391], [0.0, 4.424, -4.391], [-4.346, 7.088, -4.391], [-4.346, 4.424, -4.391], [-4.346, 14.177, -4.391], [-4.346, 11.513, -4.391], [-2.173, 3.544, -3.136], [2.173, 7.968, -3.136], [-2.173, 10.633, -3.136], [-2.173, 7.968, -3.136], [-6.519, 10.633, -3.136], [-6.519, 7.968, -3.136], [2.173, 7.088, -0.627], [2.173, 4.424, -0.627], [-2.173, 7.088, -0.627], [-2.173, 4.424, -0.627], [-6.519, 7.088, -0.627], [-2.173, 11.513, -0.627], [0.0, 3.544, 0.627], [0.0, 0.879, 0.627], [0.0, 10.633, 0.627], [0.0, 7.968, 0.627], [-4.346, 10.633, 0.627], [-4.346, 7.968, 0.627], [-4.346, 14.177, 3.136], [-4.346, 11.513, 3.136], [0.0, 7.088, 3.136], [0.0, 4.424, 3.136], [-4.346, 7.088, 3.136], [-4.346, 4.424, 3.136], [-6.519, 10.633, 4.391], [-6.519, 7.968, 4.391], [-2.173, 3.544, 4.391], [2.173, 7.968, 4.391], [-2.173, 10.633, 4.391], [-2.173, 7.968, 4.391], [-6.534, 7.084, 6.889], [-2.153, 11.514, 6.9], [2.207, 7.087, 6.893], [2.16, 4.425, 6.902], [-2.158, 7.055, 6.874], [-2.156, 4.401, 6.921], [0.012, 0.871, 8.183], [-4.338, 10.627, 8.092], [0.006, 7.975, 8.114], [-4.335, 7.967, 8.103], [0.015, 3.529, 8.185], [-4.338, 3.553, 8.174], [-4.323, 14.138, 10.679], [-4.327, 7.126, 10.573], [-0.071, 7.052, 10.552], [-4.428, 11.47, 10.595], [0.003, 4.366, 10.738], [-4.348, 4.416, 10.693], [-6.492, 7.806, 12.03], [-2.198, 3.379, 11.848], [2.135, 7.815, 11.94], [-2.164, 7.816, 12.041], [-6.458, 10.767, 12.53], [-2.317, 10.983, 12.38], [-0.173, 5.894, 13.791], [1.861, 1.281, 15.019], [-4.137, 6.216, 13.849], [-0.749, 9.278, 14.544], [-2.161, 3.78, 14.612], [-4.268, 11.798, 14.99], [-3.976, 8.965, 15.577], [2.805, 7.958, 14.897], [-1.685, 10.185, 17.602], [-6.827, 6.243, 17.707], [0.544, 3.959, 16.699], [-0.092, 7.22, 17.27], [1.776, 9.91, 17.796], [-3.414, 6.323, 17.343], [-5.098, 9.583, 18.303], [2.893, 5.979, 18.268], [-2.258, 8.088, 20.13], [-3.214, 11.35, 20.426], [0.232, 1.729, 19.147], [-0.897, 5.166, 19.669], [0.121, 11.323, 20.331], [-5.67, 7.266, 20.65], [1.914, 4.003, 20.936], [1.068, 7.873, 20.52], [-4.0, 9.179, 22.768], [3.97, 6.852, 21.581], [-1.4, 3.178, 22.105], [-3.073, 6.012, 22.819]]}, "structure_relaxed_in_r2scan": {"lattice_angstrom": [[4.346, 7.089, 0.0], [-8.692, 7.089, 0.0], [0.64, -1.646, 37.491]], "species": ["Tl", "Tl", "Tl", "Tl", "Tl", "Tl", "Tl", "Tl", "Se", "Se", "Tl", "Se", "Tl", "Tl", "Tl", "Se", "Se", "Se", "Cd", "Cd", "Cd", "Cd", "Se", "Cd", "Se", "Cd", "Se", "Cd", "Se", "Cd", "Se", "Cd", "Se", "Cd", "Se", "Cd", "Se", "Cd", "Se", "Cd", "Se", "Cd", "Se", "Cd", "Se", "Cd", "Se", "Cd", "Se", "Cd", "Se", "Cd", "Se", "Cd", "Se", "Cd", "Se", "Cd", "Se", "Cd", "Se", "Cd", "Se", "Cd", "Se", "Cd", "Se", "Cd", "Se", "Se", "Cd", "Se", "Se", "Cd", "Cd", "Cd", "Cd", "Cd", "Se", "Se", "Se", "Se", "Cd", "Se", "Se", "Tl", "Tl", "Tl", "Tl", "Tl", "Tl", "Se", "Tl", "Se", "Tl", "Tl", "Tl", "Tl", "Tl", "Tl", "Tl", "Tl", "Tl", "Tl", "Tl", "Tl", "Tl", "Tl", "Tl", "Tl", "Tl", "Tl", "Tl", "Tl", "Tl"], "cartesian_positions_angstrom": [[-0.784, 7.481, -14.004], [-7.147, 6.972, -13.842], [0.593, 3.378, -13.947], [-1.442, 10.812, -14.41], [2.521, 6.389, -13.497], [1.656, 9.54, -13.289], [-4.405, 9.356, -11.515], [-4.174, 5.628, -11.811], [-2.173, 7.53, -10.755], [-6.409, 7.392, -10.74], [-0.032, 5.506, -11.179], [2.08, 7.54, -10.627], [-4.335, 12.463, -10.575], [0.052, 2.345, -10.213], [-0.171, 9.733, -10.296], [2.17, 4.239, -8.255], [-2.166, 4.237, -8.283], [-2.18, 11.315, -8.22], [-2.2, 6.882, -8.129], [-6.428, 6.864, -8.066], [2.144, 6.87, -7.984], [0.028, 10.641, -6.869], [-0.037, 7.925, -6.923], [-4.361, 10.606, -6.891], [-4.315, 7.914, -6.902], [-0.015, 3.545, -6.874], [0.036, 0.817, -6.949], [0.0, 7.088, -4.391], [0.0, 4.424, -4.391], [-4.346, 7.088, -4.391], [-4.346, 4.424, -4.391], [-4.346, 14.177, -4.391], [-4.346, 11.513, -4.391], [-2.173, 3.544, -3.136], [2.173, 7.968, -3.136], [-2.173, 10.633, -3.136], [-2.173, 7.968, -3.136], [-6.519, 10.633, -3.136], [-6.519, 7.968, -3.136], [2.173, 7.088, -0.627], [2.173, 4.424, -0.627], [-2.173, 7.088, -0.627], [-2.173, 4.424, -0.627], [-6.519, 7.088, -0.627], [-2.173, 11.513, -0.627], [0.0, 3.544, 0.627], [0.0, 0.879, 0.627], [0.0, 10.633, 0.627], [0.0, 7.968, 0.627], [-4.346, 10.633, 0.627], [-4.346, 7.968, 0.627], [-4.346, 14.177, 3.136], [-4.346, 11.513, 3.136], [0.0, 7.088, 3.136], [0.0, 4.424, 3.136], [-4.346, 7.088, 3.136], [-4.346, 4.424, 3.136], [-6.519, 10.633, 4.391], [-6.519, 7.968, 4.391], [-2.173, 3.544, 4.391], [2.173, 7.968, 4.391], [-2.173, 10.633, 4.391], [-2.173, 7.968, 4.391], [-6.538, 7.087, 6.897], [-2.156, 11.518, 6.895], [2.205, 7.092, 6.907], [2.158, 4.431, 6.891], [-2.167, 7.05, 6.879], [-2.159, 4.397, 6.918], [0.014, 0.875, 8.19], [-4.343, 10.64, 8.111], [-0.003, 7.988, 8.097], [-4.339, 7.975, 8.101], [0.021, 3.536, 8.198], [-4.346, 3.568, 8.194], [-4.308, 14.133, 10.7], [-4.347, 7.154, 10.591], [-0.105, 7.068, 10.548], [-4.442, 11.474, 10.605], [0.026, 4.39, 10.719], [-4.352, 4.436, 10.702], [-6.498, 7.821, 12.07], [-2.167, 3.402, 11.815], [2.117, 7.839, 11.89], [-2.184, 7.821, 12.057], [-6.464, 10.786, 12.586], [-2.328, 10.924, 12.38], [-0.199, 5.992, 13.841], [1.845, 1.179, 15.134], [-4.188, 6.212, 13.861], [-0.545, 9.383, 14.534], [-2.048, 3.804, 14.567], [-4.128, 11.78, 15.05], [-3.992, 8.942, 15.621], [2.81, 7.934, 14.84], [-1.555, 10.146, 17.554], [-6.832, 6.188, 17.783], [0.595, 3.927, 16.689], [-0.058, 7.152, 17.218], [1.795, 9.92, 17.727], [-3.433, 6.314, 17.282], [-5.012, 9.63, 18.369], [2.936, 6.062, 18.119], [-2.281, 8.076, 20.161], [-3.086, 11.311, 20.422], [0.242, 1.729, 19.12], [-0.95, 5.156, 19.611], [0.12, 11.316, 20.403], [-5.746, 7.305, 20.727], [1.862, 4.097, 20.89], [1.044, 7.82, 20.511], [-4.077, 9.248, 22.877], [3.92, 6.704, 21.434], [-1.417, 3.167, 22.045], [-3.296, 6.054, 22.923]]}}, {"contact_face": "(10-11)", "contact_strains_percent": [2.6, 0.3], "area_angstrom2": 92.4, "formula": "Cd38Se45Tl49", "electron_barrier_eV": 0.31, "hole_barrier_eV": 1.11, "interface_energy_J_per_m2": 0.09, "k_mesh": [4, 2, 1], "largest_force_eV_per_angstrom": 0.04, "relaxation_settled": true, "thickest_mixed_layer_angstrom": 3.0, "contact_atoms": 49, "contact_atoms_over_3.6_angstrom_from_the_semiconductors": 27, "structure_from_the_learned_potential": {"lattice_angstrom": [[0.0, 7.089, 0.0], [-13.038, 0.0, 0.0], [4.874, -4.327, 42.784]], "species": ["Tl", "Tl", "Tl", "Tl", "Tl", "Tl", "Tl", "Tl", "Tl", "Tl", "Tl", "Tl", "Tl", "Tl", "Se", "Tl", "Tl", "Tl", "Se", "Se", "Cd", "Se", "Cd", "Cd", "Se", "Cd", "Se", "Se", "Se", "Se", "Se", "Cd", "Cd", "Cd", "Cd", "Se", "Cd", "Se", "Cd", "Se", "Cd", "Se", "Cd", "Se", "Cd", "Se", "Cd", "Se", "Cd", "Se", "Cd", "Se", "Cd", "Se", "Cd", "Se", "Cd", "Se", "Cd", "Se", "Cd", "Se", "Cd", "Se", "Cd", "Se", "Cd", "Se", "Cd", "Se", "Cd", "Se", "Cd", "Se", "Cd", "Se", "Cd", "Se", "Cd", "Se", "Cd", "Se", "Cd", "Cd", "Cd", "Se", "Se", "Se", "Se", "Se", "Se", "Cd", "Cd", "Cd", "Cd", "Se", "Se", "Se", "Tl", "Tl", "Tl", "Tl", "Se", "Tl", "Tl", "Tl", "Tl", "Se", "Tl", "Tl", "Tl", "Tl", "Tl", "Tl", "Tl", "Tl", "Tl", "Tl", "Tl", "Tl", "Tl", "Tl", "Tl", "Tl", "Tl", "Tl", "Tl", "Tl", "Tl", "Tl", "Tl", "Tl"], "cartesian_positions_angstrom": [[-5.325, 5.031, -17.531], [-12.079, 7.287, -17.511], [-5.293, 1.498, -17.187], [-11.877, 3.567, -17.414], [-2.347, 3.222, -18.0], [-2.425, 6.714, -17.828], [-8.442, 4.027, -17.032], [-8.552, 0.695, -17.0], [-0.756, 5.077, -15.049], [-1.164, 1.535, -15.142], [-6.474, 6.052, -14.521], [-3.753, 3.85, -14.695], [-10.428, 5.868, -15.07], [-6.931, 2.564, -14.041], [-3.964, 0.692, -14.445], [-10.868, 2.61, -14.017], [-8.812, 0.177, -12.433], [0.05, 0.153, -12.427], [-8.751, 4.259, -12.104], [-13.0, 4.211, -12.163], [-4.249, 0.015, -11.812], [-4.393, 4.413, -11.878], [-6.607, 3.536, -10.603], [-2.126, 3.528, -10.715], [-6.515, 0.863, -10.715], [-10.89, 3.533, -10.606], [-2.092, 0.865, -10.617], [-10.884, 0.85, -10.586], [-2.165, 4.41, -8.197], [-6.53, 4.434, -8.139], [-10.874, 4.42, -8.137], [-6.508, 0.014, -8.185], [-2.169, 7.069, -8.123], [-10.862, -0.011, -8.085], [-8.697, 3.538, -6.883], [-8.67, 0.88, -6.902], [-4.328, 3.548, -6.904], [-4.35, 0.881, -6.907], [-13.059, 3.544, -6.889], [-13.043, 0.883, -6.884], [-4.346, 7.088, -4.391], [-4.346, 4.424, -4.391], [-13.038, 7.088, -4.391], [-13.038, 4.424, -4.391], [-8.692, 7.088, -4.391], [-8.692, 4.424, -4.391], [-6.519, 3.544, -3.136], [-6.519, 0.879, -3.136], [-2.173, 3.544, -3.136], [-2.173, 0.879, -3.136], [-10.865, 3.544, -3.136], [-10.865, 0.879, -3.136], [-2.173, 7.088, -0.627], [-2.173, 4.424, -0.627], [-10.865, 7.088, -0.627], [-10.865, 4.424, -0.627], [-6.519, 7.088, -0.627], [-6.519, 4.424, -0.627], [-4.346, 3.544, 0.627], [-4.346, 0.879, 0.627], [-13.038, 3.544, 0.627], [-13.038, 0.879, 0.627], [-8.692, 3.544, 0.627], [-8.692, 0.879, 0.627], [-13.038, 7.088, 3.136], [-13.038, 4.424, 3.136], [-8.692, 7.088, 3.136], [-8.692, 4.424, 3.136], [-4.346, 7.088, 3.136], [-4.346, 4.424, 3.136], [-2.173, 3.544, 4.391], [-2.173, 0.879, 4.391], [-10.865, 3.544, 4.391], [-10.865, 0.879, 4.391], [-6.519, 3.544, 4.391], [-6.519, 0.879, 4.391], [-10.851, 7.09, 6.892], [-10.86, 4.427, 6.891], [-6.522, 7.101, 6.9], [-6.512, 4.437, 6.893], [-2.157, 7.085, 6.894], [-2.174, 4.422, 6.902], [-13.031, 3.511, 8.099], [-8.682, 3.549, 8.12], [-4.35, 3.562, 8.155], [-8.692, 0.89, 8.177], [-4.336, 0.898, 8.141], [0.014, 0.857, 8.166], [0.033, 4.368, 10.61], [-4.366, 4.443, 10.659], [-8.715, 4.452, 10.614], [-8.666, 0.027, 10.682], [0.056, 7.026, 10.647], [-4.36, 0.016, 10.62], [-6.568, 3.582, 11.829], [-6.486, 0.89, 11.986], [-10.864, 0.762, 12.095], [-2.132, 0.793, 11.976], [-10.874, 3.801, 12.411], [-2.107, 3.784, 12.376], [-13.072, 1.612, 14.223], [-9.129, 2.487, 14.938], [-6.699, 4.2, 14.501], [-3.072, 6.18, 14.258], [-10.196, 6.139, 14.547], [-6.721, 0.031, 14.847], [-4.275, 2.464, 14.576], [-13.184, 5.894, 15.368], [-8.024, 4.296, 17.72], [-2.054, 0.331, 17.34], [-8.303, 0.717, 17.918], [-1.809, 3.719, 16.92], [-11.419, 3.95, 17.31], [-4.86, 5.38, 17.465], [-11.633, 7.612, 17.554], [-5.175, 1.845, 17.774], [-10.102, 5.871, 20.108], [-10.019, 2.444, 20.274], [-3.504, 7.561, 20.416], [-3.404, 3.996, 20.169], [-0.456, 5.606, 19.68], [-0.48, 2.198, 19.802], [-6.59, 6.309, 20.39], [-6.58, 2.775, 20.564], [-12.045, 7.575, 22.219], [-12.098, 4.032, 22.388], [-5.159, 1.238, 23.257], [-5.082, 4.798, 23.035], [-1.954, 5.928, 22.817], [-2.081, 2.442, 22.904], [-8.509, 0.803, 22.727], [-8.534, 4.419, 22.672]]}, "structure_relaxed_in_r2scan": {"lattice_angstrom": [[0.0, 7.089, 0.0], [-13.038, 0.0, 0.0], [4.951, -4.395, 42.699]], "species": ["Tl", "Tl", "Tl", "Tl", "Tl", "Tl", "Tl", "Tl", "Tl", "Tl", "Tl", "Tl", "Tl", "Tl", "Se", "Tl", "Tl", "Tl", "Se", "Se", "Cd", "Se", "Cd", "Cd", "Se", "Cd", "Se", "Se", "Se", "Se", "Se", "Cd", "Cd", "Cd", "Cd", "Se", "Cd", "Se", "Cd", "Se", "Cd", "Se", "Cd", "Se", "Cd", "Se", "Cd", "Se", "Cd", "Se", "Cd", "Se", "Cd", "Se", "Cd", "Se", "Cd", "Se", "Cd", "Se", "Cd", "Se", "Cd", "Se", "Cd", "Se", "Cd", "Se", "Cd", "Se", "Cd", "Se", "Cd", "Se", "Cd", "Se", "Cd", "Se", "Cd", "Se", "Cd", "Se", "Cd", "Cd", "Cd", "Se", "Se", "Se", "Se", "Se", "Se", "Cd", "Cd", "Cd", "Cd", "Se", "Se", "Se", "Tl", "Tl", "Tl", "Tl", "Se", "Tl", "Tl", "Tl", "Tl", "Se", "Tl", "Tl", "Tl", "Tl", "Tl", "Tl", "Tl", "Tl", "Tl", "Tl", "Tl", "Tl", "Tl", "Tl", "Tl", "Tl", "Tl", "Tl", "Tl", "Tl", "Tl", "Tl", "Tl", "Tl"], "cartesian_positions_angstrom": [[-5.279, 4.845, -17.559], [-12.066, 7.17, -17.404], [-5.324, 1.396, -17.294], [-11.813, 3.445, -17.358], [-2.409, 3.281, -17.974], [-2.534, 6.748, -17.896], [-8.47, 3.984, -17.174], [-8.64, 0.656, -17.063], [-0.636, 4.962, -15.139], [-1.294, 1.413, -15.219], [-6.53, 6.168, -14.846], [-3.708, 4.038, -14.573], [-10.319, 5.769, -15.07], [-6.961, 2.643, -14.247], [-4.103, 0.883, -14.387], [-10.904, 2.598, -13.948], [-8.723, 0.185, -12.402], [0.034, 0.159, -12.447], [-8.736, 4.236, -12.123], [-12.98, 4.216, -12.151], [-4.25, 0.07, -11.793], [-4.367, 4.472, -11.801], [-6.606, 3.551, -10.616], [-2.108, 3.532, -10.705], [-6.494, 0.886, -10.661], [-10.868, 3.546, -10.593], [-2.072, 0.872, -10.597], [-10.883, 0.864, -10.614], [-2.156, 4.414, -8.182], [-6.528, 4.439, -8.132], [-10.867, 4.431, -8.125], [-6.508, 0.015, -8.162], [-2.162, 7.072, -8.113], [-10.861, 0.003, -8.123], [-8.691, 3.535, -6.886], [-8.678, 0.879, -6.895], [-4.328, 3.548, -6.911], [-4.342, 0.883, -6.893], [-13.054, 3.539, -6.891], [-13.031, 0.882, -6.879], [-4.346, 7.088, -4.391], [-4.346, 4.424, -4.391], [-13.038, 7.088, -4.391], [-13.038, 4.424, -4.391], [-8.692, 7.088, -4.391], [-8.692, 4.424, -4.391], [-6.519, 3.544, -3.136], [-6.519, 0.879, -3.136], [-2.173, 3.544, -3.136], [-2.173, 0.879, -3.136], [-10.865, 3.544, -3.136], [-10.865, 0.879, -3.136], [-2.173, 7.088, -0.627], [-2.173, 4.424, -0.627], [-10.865, 7.088, -0.627], [-10.865, 4.424, -0.627], [-6.519, 7.088, -0.627], [-6.519, 4.424, -0.627], [-4.346, 3.544, 0.627], [-4.346, 0.879, 0.627], [-13.038, 3.544, 0.627], [-13.038, 0.879, 0.627], [-8.692, 3.544, 0.627], [-8.692, 0.879, 0.627], [-13.038, 7.088, 3.136], [-13.038, 4.424, 3.136], [-8.692, 7.088, 3.136], [-8.692, 4.424, 3.136], [-4.346, 7.088, 3.136], [-4.346, 4.424, 3.136], [-2.173, 3.544, 4.391], [-2.173, 0.879, 4.391], [-10.865, 3.544, 4.391], [-10.865, 0.879, 4.391], [-6.519, 3.544, 4.391], [-6.519, 0.879, 4.391], [-10.86, 7.093, 6.901], [-10.869, 4.431, 6.881], [-6.524, 7.102, 6.906], [-6.516, 4.439, 6.883], [-2.152, 7.087, 6.899], [-2.172, 4.425, 6.893], [-13.035, 3.514, 8.109], [-8.692, 3.554, 8.113], [-4.349, 3.566, 8.147], [-8.696, 0.894, 8.17], [-4.333, 0.902, 8.13], [0.012, 0.858, 8.181], [0.028, 4.383, 10.606], [-4.374, 4.452, 10.637], [-8.716, 4.46, 10.595], [-8.66, 0.036, 10.686], [0.043, 7.038, 10.683], [-4.364, 0.029, 10.623], [-6.57, 3.567, 11.808], [-6.487, 0.884, 11.979], [-10.857, 0.775, 12.102], [-2.149, 0.82, 12.001], [-10.866, 3.823, 12.402], [-2.13, 3.823, 12.37], [-13.07, 1.691, 14.254], [-9.127, 2.47, 14.975], [-6.718, 4.144, 14.464], [-3.05, 6.231, 14.287], [-10.226, 6.172, 14.543], [-6.664, -0.008, 14.849], [-4.235, 2.585, 14.762], [-13.162, 5.991, 15.387], [-7.969, 4.306, 17.656], [-2.136, 0.396, 17.397], [-8.319, 0.751, 17.959], [-1.872, 3.887, 17.126], [-11.387, 4.019, 17.392], [-4.875, 5.406, 17.547], [-11.638, 7.624, 17.617], [-5.245, 1.885, 17.947], [-9.98, 5.835, 20.158], [-10.019, 2.412, 20.27], [-3.486, 7.469, 20.414], [-3.469, 3.892, 20.27], [-0.406, 5.664, 19.641], [-0.508, 2.246, 19.762], [-6.558, 6.283, 20.283], [-6.723, 2.796, 20.549], [-12.083, 7.57, 22.124], [-12.111, 4.053, 22.258], [-5.194, 1.161, 23.131], [-5.087, 4.722, 22.976], [-1.932, 5.822, 22.721], [-2.121, 2.309, 22.921], [-8.488, 0.728, 22.74], [-8.504, 4.301, 22.764]]}}, {"contact_face": "(0001)", "contact_strains_percent": [6.5, 0.3], "area_angstrom2": 92.4, "formula": "Cd38Se44Tl48", "electron_barrier_eV": -0.04, "hole_barrier_eV": 1.45, "interface_energy_J_per_m2": 0.15, "rough_electron_barriers_at_the_semiconductors_upper_and_lower_faces_from_the_field_in_its_middle_eV": [0.27, -0.34], "k_mesh": [4, 2, 1], "largest_force_eV_per_angstrom": 0.041, "relaxation_settled": true, "thickest_mixed_layer_angstrom": 4.7, "contact_atoms": 48, "contact_atoms_over_3.6_angstrom_from_the_semiconductors": 30, "structure_from_the_learned_potential": {"lattice_angstrom": [[0.0, 7.089, 0.0], [-13.038, 0.0, 0.0], [-1.918, -2.787, 42.136]], "species": ["Tl", "Tl", "Tl", "Tl", "Tl", "Tl", "Tl", "Tl", "Se", "Tl", "Tl", "Tl", "Tl", "Tl", "Tl", "Se", "Tl", "Se", "Se", "Cd", "Se", "Cd", "Se", "Cd", "Se", "Tl", "Cd", "Se", "Cd", "Cd", "Se", "Se", "Cd", "Cd", "Se", "Cd", "Se", "Cd", "Se", "Cd", "Se", "Cd", "Se", "Cd", "Se", "Cd", "Se", "Cd", "Se", "Cd", "Se", "Cd", "Se", "Cd", "Se", "Cd", "Se", "Cd", "Se", "Cd", "Se", "Cd", "Se", "Cd", "Se", "Cd", "Se", "Cd", "Se", "Cd", "Se", "Cd", "Se", "Cd", "Se", "Cd", "Se", "Cd", "Se", "Cd", "Se", "Cd", "Cd", "Cd", "Se", "Se", "Se", "Cd", "Cd", "Se", "Se", "Se", "Cd", "Cd", "Se", "Se", "Se", "Tl", "Tl", "Tl", "Tl", "Tl", "Se", "Tl", "Tl", "Tl", "Tl", "Tl", "Tl", "Tl", "Tl", "Tl", "Tl", "Tl", "Tl", "Tl", "Tl", "Tl", "Tl", "Tl", "Tl", "Tl", "Tl", "Tl", "Tl", "Tl", "Tl", "Tl", "Tl", "Tl"], "cartesian_positions_angstrom": [[-6.814, 1.6, -17.375], [-3.698, 0.68, -17.164], [-9.806, 3.722, -17.582], [-6.845, 5.159, -17.222], [-3.775, 4.227, -16.798], [-13.309, 7.208, -16.864], [-13.366, 3.568, -16.746], [-9.808, 0.082, -16.978], [-10.578, 2.326, -15.06], [-5.75, -0.3, -14.682], [-7.615, 3.089, -14.407], [-3.15, 2.287, -14.126], [-2.211, 5.94, -14.286], [-11.104, 5.055, -14.13], [-12.71, 1.118, -13.283], [-0.655, 3.889, -12.782], [-8.651, 0.304, -12.759], [-4.551, 4.294, -12.153], [-8.707, 4.476, -11.972], [-4.513, 6.922, -11.709], [-10.822, 0.842, -10.767], [-2.483, 3.347, -10.744], [-2.239, 0.704, -10.767], [-6.567, 3.519, -10.624], [-6.643, 0.872, -10.636], [-12.984, 5.722, -10.425], [-10.314, 3.308, -10.338], [-2.186, 4.362, -8.269], [-10.8, 0.072, -8.187], [-2.268, 0.002, -8.178], [-10.858, 4.436, -8.06], [-6.506, 4.44, -8.154], [-6.531, 0.009, -8.149], [-8.632, 3.553, -6.848], [-8.683, 0.902, -6.894], [-4.342, 3.552, -6.881], [-4.371, 0.889, -6.897], [-13.096, 3.476, -6.861], [-13.06, 0.819, -6.963], [-4.346, 7.088, -4.391], [-4.346, 4.424, -4.391], [-13.038, 7.088, -4.391], [-13.038, 4.424, -4.391], [-8.692, 7.088, -4.391], [-8.692, 4.424, -4.391], [-6.519, 3.544, -3.136], [-6.519, 0.879, -3.136], [-2.173, 3.544, -3.136], [-2.173, 0.879, -3.136], [-10.865, 3.544, -3.136], [-10.865, 0.879, -3.136], [-2.173, 7.088, -0.627], [-2.173, 4.424, -0.627], [-10.865, 7.088, -0.627], [-10.865, 4.424, -0.627], [-6.519, 7.088, -0.627], [-6.519, 4.424, -0.627], [-4.346, 3.544, 0.627], [-4.346, 0.879, 0.627], [-13.038, 3.544, 0.627], [-13.038, 0.879, 0.627], [-8.692, 3.544, 0.627], [-8.692, 0.879, 0.627], [-13.038, 7.088, 3.136], [-13.038, 4.424, 3.136], [-8.692, 7.088, 3.136], [-8.692, 4.424, 3.136], [-4.346, 7.088, 3.136], [-4.346, 4.424, 3.136], [-2.173, 3.544, 4.391], [-2.173, 0.879, 4.391], [-10.865, 3.544, 4.391], [-10.865, 0.879, 4.391], [-6.519, 3.544, 4.391], [-6.519, 0.879, 4.391], [-10.852, 7.082, 6.89], [-10.88, 4.421, 6.889], [-6.523, 7.096, 6.898], [-6.509, 4.433, 6.904], [-2.161, 7.092, 6.894], [-2.165, 4.43, 6.896], [-13.042, 3.505, 8.121], [-8.699, 3.544, 8.1], [-4.329, 3.58, 8.157], [-4.342, 0.912, 8.144], [0.013, 0.85, 8.163], [-8.691, 0.881, 8.178], [-0.002, 7.006, 10.635], [-4.308, 0.062, 10.626], [-8.796, 4.417, 10.603], [-0.018, 4.341, 10.632], [-4.294, 4.466, 10.678], [-8.675, 7.079, 10.67], [-6.564, 3.562, 11.614], [-6.5, 0.886, 12.039], [-2.123, 0.774, 12.06], [-10.887, 0.626, 12.116], [-10.957, 3.585, 12.422], [-2.072, 3.733, 12.525], [-4.13, 6.02, 14.038], [-8.552, 1.834, 14.262], [-0.04, 0.805, 14.355], [-6.744, 4.354, 14.289], [-9.508, 5.67, 14.431], [-4.539, 2.268, 14.286], [0.06, 4.507, 15.001], [-7.134, 6.912, 16.846], [-10.849, -0.242, 17.266], [-3.85, 4.365, 17.142], [-1.028, 2.529, 17.399], [-10.623, 3.116, 17.081], [-7.03, 3.34, 17.179], [-1.124, 6.235, 17.528], [-3.996, 0.804, 17.251], [-5.559, 5.871, 19.699], [-5.402, 2.27, 19.887], [-2.523, 4.325, 20.187], [-12.265, 4.632, 19.706], [-2.397, 0.801, 20.225], [-12.21, 1.206, 19.923], [-8.863, 5.058, 19.326], [-8.754, 1.451, 19.558], [-7.147, 4.106, 22.13], [-7.112, 0.578, 22.39], [-4.035, 2.826, 22.85], [-0.605, 6.032, 22.564], [-3.965, -0.643, 22.674], [-0.737, 2.637, 22.596], [-10.297, 3.108, 22.033], [-10.312, -0.609, 21.942]]}, "structure_relaxed_in_r2scan": {"lattice_angstrom": [[0.0, 7.089, 0.0], [-13.038, 0.0, 0.0], [-1.771, -2.78, 42.009]], "species": ["Tl", "Tl", "Tl", "Tl", "Tl", "Tl", "Tl", "Tl", "Se", "Tl", "Tl", "Tl", "Tl", "Tl", "Tl", "Se", "Tl", "Se", "Se", "Cd", "Se", "Cd", "Se", "Cd", "Se", "Tl", "Cd", "Se", "Cd", "Cd", "Se", "Se", "Cd", "Cd", "Se", "Cd", "Se", "Cd", "Se", "Cd", "Se", "Cd", "Se", "Cd", "Se", "Cd", "Se", "Cd", "Se", "Cd", "Se", "Cd", "Se", "Cd", "Se", "Cd", "Se", "Cd", "Se", "Cd", "Se", "Cd", "Se", "Cd", "Se", "Cd", "Se", "Cd", "Se", "Cd", "Se", "Cd", "Se", "Cd", "Se", "Cd", "Se", "Cd", "Se", "Cd", "Se", "Cd", "Cd", "Cd", "Se", "Se", "Se", "Cd", "Cd", "Se", "Se", "Se", "Cd", "Cd", "Se", "Se", "Se", "Tl", "Tl", "Tl", "Tl", "Tl", "Se", "Tl", "Tl", "Tl", "Tl", "Tl", "Tl", "Tl", "Tl", "Tl", "Tl", "Tl", "Tl", "Tl", "Tl", "Tl", "Tl", "Tl", "Tl", "Tl", "Tl", "Tl", "Tl", "Tl", "Tl", "Tl", "Tl", "Tl"], "cartesian_positions_angstrom": [[-6.92, 1.654, -17.351], [-3.787, 0.639, -17.066], [-9.804, 3.807, -17.482], [-6.846, 5.201, -17.265], [-3.886, 4.066, -16.777], [-13.323, 7.213, -16.998], [-13.346, 3.621, -16.836], [-9.831, 0.133, -17.218], [-10.451, 2.238, -15.069], [-5.819, -0.425, -14.634], [-7.529, 3.074, -14.384], [-3.121, 2.279, -14.092], [-2.207, 5.764, -14.482], [-11.106, 5.011, -14.177], [-12.681, 1.12, -13.351], [-0.561, 3.91, -12.697], [-8.663, 0.283, -12.751], [-4.519, 4.342, -12.145], [-8.714, 4.454, -11.969], [-4.429, 6.995, -11.761], [-10.821, 0.832, -10.748], [-2.447, 3.407, -10.746], [-2.19, 0.769, -10.714], [-6.556, 3.545, -10.654], [-6.586, 0.894, -10.66], [-12.992, 5.766, -10.398], [-10.382, 3.322, -10.38], [-2.196, 4.385, -8.242], [-10.791, 0.075, -8.193], [-2.265, 0.022, -8.161], [-10.854, 4.441, -8.055], [-6.506, 4.441, -8.157], [-6.526, 0.013, -8.194], [-8.635, 3.55, -6.864], [-8.665, 0.896, -6.886], [-4.35, 3.549, -6.893], [-4.382, 0.888, -6.881], [-13.089, 3.486, -6.884], [-13.051, 0.827, -6.94], [-4.346, 7.088, -4.391], [-4.346, 4.424, -4.391], [-13.038, 7.088, -4.391], [-13.038, 4.424, -4.391], [-8.692, 7.088, -4.391], [-8.692, 4.424, -4.391], [-6.519, 3.544, -3.136], [-6.519, 0.879, -3.136], [-2.173, 3.544, -3.136], [-2.173, 0.879, -3.136], [-10.865, 3.544, -3.136], [-10.865, 0.879, -3.136], [-2.173, 7.088, -0.627], [-2.173, 4.424, -0.627], [-10.865, 7.088, -0.627], [-10.865, 4.424, -0.627], [-6.519, 7.088, -0.627], [-6.519, 4.424, -0.627], [-4.346, 3.544, 0.627], [-4.346, 0.879, 0.627], [-13.038, 3.544, 0.627], [-13.038, 0.879, 0.627], [-8.692, 3.544, 0.627], [-8.692, 0.879, 0.627], [-13.038, 7.088, 3.136], [-13.038, 4.424, 3.136], [-8.692, 7.088, 3.136], [-8.692, 4.424, 3.136], [-4.346, 7.088, 3.136], [-4.346, 4.424, 3.136], [-2.173, 3.544, 4.391], [-2.173, 0.879, 4.391], [-10.865, 3.544, 4.391], [-10.865, 0.879, 4.391], [-6.519, 3.544, 4.391], [-6.519, 0.879, 4.391], [-10.856, 7.077, 6.906], [-10.883, 4.417, 6.877], [-6.509, 7.095, 6.913], [-6.498, 4.433, 6.886], [-2.157, 7.087, 6.906], [-2.165, 4.427, 6.884], [-13.046, 3.503, 8.136], [-8.694, 3.544, 8.087], [-4.325, 3.586, 8.176], [-4.328, 0.914, 8.15], [0.012, 0.847, 8.168], [-8.684, 0.881, 8.16], [-0.013, 7.01, 10.664], [-4.3, 0.064, 10.65], [-8.761, 4.419, 10.568], [-0.031, 4.349, 10.622], [-4.288, 4.463, 10.674], [-8.623, 7.082, 10.668], [-6.549, 3.528, 11.622], [-6.477, 0.861, 12.052], [-2.116, 0.738, 12.133], [-10.855, 0.65, 12.059], [-10.947, 3.634, 12.388], [-2.061, 3.766, 12.57], [-4.183, 6.09, 14.068], [-8.612, 1.916, 14.37], [0.082, 0.818, 14.356], [-6.735, 4.294, 14.279], [-9.426, 5.757, 14.342], [-4.537, 2.316, 14.429], [0.33, 4.491, 15.236], [-7.233, 6.83, 16.845], [-10.9, -0.433, 17.259], [-3.941, 4.38, 17.238], [-1.177, 2.544, 17.348], [-10.568, 2.9, 17.112], [-7.064, 3.353, 17.255], [-1.266, 6.274, 17.411], [-4.17, 0.757, 17.363], [-5.656, 5.935, 19.706], [-5.334, 2.408, 19.936], [-2.529, 4.368, 20.183], [-12.376, 4.614, 19.673], [-2.398, 0.784, 20.133], [-12.218, 1.184, 19.815], [-8.968, 4.97, 19.29], [-8.708, 1.321, 19.432], [-7.163, 4.187, 22.127], [-7.089, 0.585, 22.282], [-4.036, 2.819, 22.862], [-0.553, 6.16, 22.54], [-3.918, -0.629, 22.626], [-0.746, 2.611, 22.512], [-10.255, 3.099, 21.839], [-10.287, -0.567, 21.857]]}}], "notes_on_the_results": {"notes": ["in cells 1, 2 and 3 the two interfaces together are rich in the semiconductor's anions, as the search could choose among a face's endings and add atoms; a real contact with fewer to draw on could have another barrier", "at electron barriers under 0.16 eV the Fermi level is inside r²SCAN's own conduction band, whose electrons may hold the barrier up", "in all of its cells the two crystals have mixed, so the interface isn't abrupt: the barrier there is that of the mixed layer found, and not of the contact's own crystal and face, and the interface energy includes the heat of that reaction, as far as this thin cell and short search let it go", "the search could add or remove atoms at the chemical potentials given, as if from a reservoir, and the interface energy includes what that gained; had the two crystals been their only source, with pure elements left over, the same cells would give 0.54 J/m², or less if those elements reacted in turn", "in cells 1 and 3 the thin contact has sheared, changed its structure or lost its order, as most atoms in its middle have left its crystal's sites, and the interface energy includes what that gained", "the calculated gap is 0.2 to 0.4 eV narrower than the measured one"]}, "run_times": ["structure search with the learned potential PET-MAD, 3 runs (115 to 132 atoms): 481 to 710 s each on 16 vCPUs (AMD EPYC).", "r²SCAN relaxation in our DFT code, 3 runs (115 to 132 atoms): 263 to 1,124 s each on 16 vCPUs (AMD EPYC, Intel Xeon).", "r²SCAN single point in our DFT code (115 atoms): 2,500 s on 16 vCPUs (Intel Xeon).", "r²SCAN single point in our DFT code (132 atoms): 132 s on 60 vCPUs (AMD EPYC).", "r²SCAN single point in our DFT code (130 atoms): 207 s on 16 vCPUs (AMD EPYC)."]}